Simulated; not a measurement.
{"formula": "Sc2HfCo3", "space_group": "P4/mmm", "property": "orbital make-up of the electronic states", "method": {"name": "r²SCAN, with Löwdin's projections of the states", "program": "our DFT code", "known_error": "In our tests on 61 crystals, our DFT code and VASP agreed within 0.05 eV on a centre and 1 point on a share nine times in ten, but another choice of orbitals often changes a share by 10 to 60% of itself, and typically moves a centre by 0.1 eV, or by 0.3 for an early metal's d and 0.7 for a metal's p."}, "notes": ["Our DFT code projects the states on free atoms' orbitals, made orthogonal by Löwdin's method, and our own script averages over energy, so counts and shares are approximate.", "A shell's centre is the mean energy of the middle 80% of its filled states, over all its element's atoms, and its marks are the means around their 10% and 90% points. Its count includes its share of the bonds, so a formally empty shell has one too.", "Energies are from the Fermi level, and states are counted down to −12 eV, or −17 for Sc 3d and Hf 5d. A shell may have gaps between its marks, so its centre is a mean and needn't be a level. Weight in a distant band can pull a mark far out, and the centre too.", "Densities of states are of both spins, and are converged to about 5%, except beside narrow peaks and in dips. Those at the Fermi level are averaged over about 0.1 eV, so beside a steep edge they take in its tail.", "The rest of the states lies in shells that aren't named, such as most elements' outer s, or in no orbital, as between the atoms. Most metals' empty p shells aren't projected on, so their neighbours' counts and shares take in part of that weight.", "The d shell of Sc is wide enough to take in part of the neighbours' states, so its weight in the filled states and at the Fermi level can be too high.", "These states are calculated without spin–orbit coupling, which would split Hf 5d.", "The remaining notes are on the crystal's structure and ground state.", "r²SCAN can give a metal moments that are too large, or that the real one lacks, and can choose the wrong order."], "values": {"filled_shells": {"Sc 3d": {"electrons_per_atom": 2.0, "centre_eV": -1.76, "lower_mark_eV": -3.4, "upper_mark_eV": -0.6}, "Hf 5d": {"electrons_per_atom": 3.2, "centre_eV": -2.49, "lower_mark_eV": -4.1, "upper_mark_eV": -0.8}, "Co 3d": {"electrons_per_atom": 7.9, "centre_eV": -1.88, "lower_mark_eV": -3.1, "upper_mark_eV": -0.9}}, "states_at_the_fermi_level_per_eV_per_atom": 0.35, "mean_states_per_eV_per_atom_in_ranges_from_the_fermi_level": {"−1.5 to 0 eV": 1.26, "−0.3 to 0 eV": 0.37, "0 to 0.3 eV": 0.35, "0 to 1.5 eV": 0.52}, "shares_at_the_fermi_level_percent": {"Sc 3d": 27, "Co 3d": 21, "Hf 5d": 17, "the rest": 35}, "states_at_the_fermi_level_per_eV_per_atom_of_its_element": {"Sc 3d": 0.29, "Hf 5d": 0.35, "Co 3d": 0.15}}, "structure": {"cell": {"a": 3.148, "c": 9.464}, "sites": [["Sc", "2g", 0, 0, 0.3355], ["Hf", "1a", 0, 0, 0], ["Co", "1d", 0.5, 0.5, 0.5], ["Co", "2h", 0.5, 0.5, 0.1599]], "relaxed_in": "r²SCAN", "starting_structure": "a calculated one from the Open Quantum Materials Database"}, "ground_state": {"method": "r²SCAN", "program": "our DFT code", "energy_above_hull_meV_per_atom": 0, "magnetic_order": "ferromagnetic"}, "notes_on_the_results": {"notes": ["Within 1.5 eV of the Fermi level the density of states, per eV and atom and averaged over about 0.1 eV, is highest (2.25) at −1.00 eV. Within 1.5 eV of the Fermi level it is lowest (0.33) at +0.55 eV."]}, "run_times": {"this_property": ["Our DFT code, r²SCAN single point with density of states (6 atoms, 484 k-points, 3,087-point k-mesh for the density of states, spin-polarised): 29 s on 16 vCPUs (AMD EPYC)."]}}